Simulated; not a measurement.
{"formula": "Zr5Ir2In4", "space_group": "Pbam", "property": "Mössbauer parameters", "of": {"nucleus": "193Ir"}, "method": {"name": "r²SCAN", "program": "dft", "known_error": "These runs use's own PAW data, which differ from the ground state's."}, "notes": ["Spin–orbit coupling is left out, which can move the gradients at and beside Ir and In. In our tests it moved some heavy elements' by next to nothing, and Bi's in Bi₂Se₃ by over half."], "structure": {"cell": {"a": 7.637, "b": 17.509, "c": 3.412}, "sites": [["Zr", "2a", 0, 0, 0], ["Zr", "4g", 0.1373, 0.4192, 0], ["Zr", "4g", 0.2402, 0.7225, 0], ["Ir", "4h", 0.0509, 0.307, 0.5], ["In", "4h", 0.0602, 0.851, 0.5], ["In", "4h", 0.1995, 0.5669, 0.5]], "relaxed_in": "r²SCAN", "starting_structure": "a guess, made by putting other elements into another crystal's structure, and relaxing or resizing it with learned potentials"}, "values": {"sites": {"Ir": {"isomer_shift_mm_per_s": 1.76, "quadrupole_splitting_mm_per_s": 4.68, "Vzz_1e21_V_per_m2": 30.0, "asymmetry": 0.25, "Vzz_axis": "along c"}}}, "ground_state": {"method": "r²SCAN", "program": "dft", "energy_above_hull_meV_per_atom": 0, "magnetic_order": "none"}, "notes_on_the_results": {"notes": ["The parameters are for atoms at rest. Velocities are for the γ ray of 73 keV. The splitting has the sign of eQVzz, for the ground level's tabulated quadrupole moment Q of +751 mb (Stone, IAEA, INDC(NDS)-0833, 2021).", "By Löwdin's projections in the DFT code, Ir's d orbitals hold 8.00 electrons, and dxy + dx²−y² − (dxz + dyz)/2 − dz² is 0.00, with z along the axis of Vzz. These counts move charge from anions to cations, so they compare only between sites with like neighbours, and to about 0.03 electron. A positive imbalance makes Vzz more positive, but uneven p orbitals, which aren't counted, often outweigh it.", "The isomer shift is against Ir metal, from the density at the nucleus by a straight line that is fitted to the measured shifts of 7 sites. So few sites make the known error itself unsure, and five of them are complex ions, which we calculated in salts of our own choice."]}, "run_times": {"this_property": ["r²SCAN single point with electric field gradients (22 atoms, 420 k-points): 3.5 min on 4 vCPUs (Intel Xeon).", "r²SCAN single point with electric field gradients on a coarser k-mesh as a check (22 atoms, 200 k-points): 1.9 min on 4 vCPUs (Intel Xeon).", "r²SCAN single point (22 atoms, 200 k-points): 27 s on 16 vCPUs (AMD EPYC).", "Together these used 29 vCPU-minutes."]}}